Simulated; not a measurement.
{"formula": "C18H18O4", "space_group": "P-1", "property": "effective masses", "method": {"name": "r²SCAN+rVV10 without spin–orbit coupling or phonons, as the bare bands' conductivity masses, averaged over each edge's carriers at 300 K", "program": "The DFT code and BoltzTraP2 26.3.1"}, "notes": ["A carrier's mass is the harmonic mean over directions.", "The distance to the next band is the least at one k-point, among the states within 0.1 eV of the edge.", "A density-of-states mass gives the effective density of states at 300 K, and can lie under the conductivity mass where a band isn't parabolic.", "Values are capped at 50 mₑ. A heavier mass is only rough, and the interpolation's noise can make it far too light.", "Coordinates of k are in the reciprocal axes of the conventional cell.", "The remaining notes are on the crystal's structure and ground state.", "In a crystal of molecules, the gap in r²SCAN+rVV10 was typically 35 to 45% narrower than by G₀W₀ in our tests."], "values": {"electron_mass_mₑ": 15, "electron_masses_by_direction_mₑ": {"at 25° from a": 7.0, "at 8° from [1−10]": 20, "at 7° from the normal to the ab plane": "over 50"}, "electron_density_of_states_mass_mₑ": 13, "effective_density_of_conduction_states_at_300_K_per_cm3": 1.1e+21, "conduction_bottom_at": "near k = (−0.1, 0.16, 0.41)", "distance_to_the_next_conduction_band_eV": 0.0, "hole_mass_mₑ": 4.6, "hole_masses_by_direction_mₑ": {"at 13° from a": 3.1, "at 10° from [01−1]": 3.9, "at 18° from [1−1−1]": 15}, "hole_density_of_states_mass_mₑ": 5.4, "effective_density_of_valence_states_at_300_K_per_cm3": 3.2e+20, "valence_top_at": "near k = (0.51, 0.24, −0.26)", "distance_to_the_next_valence_band_eV": 0.01}, "structure": {"cell": {"a": 4.322, "b": 7.912, "c": 10.866, "alpha": 74.58, "beta": 86.18, "gamma": 81.06}, "sites": [["C", "2i", 0.054, 0.2783, 0.2021], ["C", "2i", 0.0496, 0.5707, 0.3006], ["C", "2i", 0.1017, 0.5706, 0.6336], ["C", "2i", 0.0986, 0.719, 0.6803], ["C", "2i", 0.2034, 0.4168, 0.135], ["C", "2i", 0.2052, 0.5634, 0.1846], ["C", "2i", 0.2486, 0.8687, 0.6075], ["C", "2i", 0.3953, 0.8391, 0.1616], ["C", "2i", 0.4171, 0.0413, 0.9369], ["H", "2i", 0.0518, 0.1646, 0.1648], ["H", "2i", 0.0415, 0.6855, 0.3378], ["H", "2i", 0.1626, 0.9065, 0.1795], ["H", "2i", 0.2249, 0.5659, 0.5439], ["H", "2i", 0.1923, 0.1181, 0.9541], ["H", "2i", 0.3219, 0.4146, 0.0444], ["H", "2i", 0.3738, 0.8522, 0.5181], ["H", "2i", 0.3666, 0.9377, 0.8949], ["H", "2i", 0.5157, 0.7914, 0.2523], ["O", "2i", 0.2409, 1.007, 0.6389], ["O", "2i", 0.3621, 0.6909, 0.1128]], "relaxed_in": "r²SCAN+rVV10", "starting_structure": "a measured one from the Crystallography Open Database"}, "ground_state": {"method": "r²SCAN+rVV10", "program": "dft", "energy_above_hull_meV_per_atom": 203, "magnetic_order": "none"}, "notes_on_the_results": {"notes": ["Electrons, whose edge lies at a point near k = (−0.1, 0.16, 0.41): 6.98 mₑ at 25° from a, 19.8 at 8° from [1−10] and 85 at 7° from the normal to the ab plane, with a harmonic mean of 14.6. Their density-of-states mass, with all bands and valleys, is 12.7 mₑ. At the edge's own wavevector, the next band lies 0.07 eV higher. Among the states within 0.1 eV of the edge, that vertical distance falls to zero.", "The remaining notes are on the crystal's structure and ground state.", "Its volume ends 6% smaller than in the measured structure from which it began. The calculation leaves out thermal and zero-point expansion."], "on_the_method": {"known_error": "We have no test on crystals of molecules or on bands as narrow as its electrons' and holes', whose masses depend strongly on the functional, and whose real carriers often hop as small polarons."}}, "run_times": {"this_property": ["r²SCAN+rVV10 single point with band energies, 6 runs (40 atoms, 30 k-points): from 8 s (bands at 2 k-points) to 41 s (bands at 320 k-points) on 16 vCPUs (Intel Xeon), summing to 2.2 min.", "BoltzTraP2, band interpolation and Boltzmann transport (40 atoms, 5 bands, 363 irreducible k-points): 6 s on 4 vCPUs (AMD EPYC).", "Together these used 36 vCPU-minutes."]}}